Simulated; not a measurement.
{"material": "amorphous Sb₁₅Se₇₅Te₁₀", "nominal_atomic_percent": {"Sb": 15.0, "Se": 75.0, "Te": 10.0}, "how_its_cells_were_made": "A learned potential (a NEP) cooled 6 melts of about 100 atoms (starting temperature 1200 K) at 0.7 K/ps, under 0.3 GPa, and another, PET-MAD, annealed them. VASP, in r²SCAN+rVV10 without spin, then relaxed each glass's atoms and volume at 0 K. The melts were cooled under a load, which was chosen to bring six trial glasses near their measured densities. So fast a quench leaves more disorder than a real glass has, and the composition may really crystallise or unmix.", "cell": "Number 1 of 6. One cell's values scatter about the glass's.", "atoms_in_the_cell": {"Sb": 14, "Se": 73, "Te": 10}, "structure": {"method": "A learned potential's quench, last relaxed in r²SCAN+rVV10 by our DFT code.", "cubic_cell_side_angstrom": 14.403, "positions_angstrom": {"Sb": [[8.84, 5.73, 12.04], [0.26, 5.34, 6.15], [10.6, 2.58, 9.4], [7.62, 14.11, 10.02], [5.84, 7.83, 13.72], [2.73, 8.94, 3.11], [14.14, 2.64, 3.2], [6.23, 3.99, 0.04], [12.26, 6.81, 1.29], [9.88, 2.19, 13.3], [13.65, 9.27, 5.44], [14.04, 6.28, 12.57], [10.27, 3.97, 5.75], [5.04, 5.65, 7.69]], "Se": [[0.02, 10.4, 8.96], [11.74, 7.37, 13.2], [0.92, 12.6, 0.02], [4.43, 9.76, 11.81], [10.67, 9.24, 8.7], [2.25, 11.34, 4.02], [10.17, 13.46, 9.67], [8.97, 4.32, 0.21], [10.47, 5.15, 8.75], [11.82, 13.78, 0.42], [3.43, 11.6, 10.63], [6.11, 5.17, 4.46], [3.45, 2.96, 13.59], [5.74, 0.25, 0.83], [7.94, 14.39, 1.73], [8.39, 8.0, 13.38], [2.97, 6.19, 12.15], [12.3, 0.81, 4.19], [0.62, 7.63, 3.91], [10.93, 12.42, 13.09], [11.54, 11.01, 7.38], [8.36, 6.01, 9.33], [0.15, 12.22, 12.23], [13.13, 10.4, 12.58], [7.36, 9.91, 4.13], [2.9, 11.37, 0.22], [5.84, 9.68, 1.25], [5.68, 7.53, 9.4], [1.57, 10.58, 7.25], [9.62, 11.9, 6.29], [6.26, 5.17, 12.13], [5.31, 10.83, 4.89], [8.01, 6.15, 3.5], [14.34, 11.8, 3.51], [8.58, 2.72, 11.04], [5.99, 0.97, 12.97], [13.26, 3.46, 7.56], [9.49, 6.42, 5.28], [5.21, 2.98, 9.82], [7.79, 13.81, 12.59], [14.37, 2.71, 9.45], [14.22, 8.15, 9.66], [7.19, 11.29, 0.18], [12.5, 9.35, 1.83], [0.38, 6.33, 0.64], [5.51, 6.2, 1.28], [5.58, 13.15, 4.57], [1.92, 9.25, 0.63], [12.88, 4.77, 4.27], [4.08, 0.01, 7.78], [0.53, 8.77, 11.99], [13.06, 7.23, 7.06], [10.07, 3.01, 3.29], [11.88, 3.59, 12.23], [4.79, 6.91, 5.4], [1.49, 2.2, 5.42], [1.99, 0.77, 11.36], [9.09, 1.42, 7.52], [6.19, 14.02, 6.64], [7.7, 10.14, 10.9], [8.54, 9.78, 6.12], [10.09, 10.01, 10.82], [3.04, 3.56, 4.36], [4.46, 2.01, 2.84], [12.57, 3.14, 1.11], [11.49, 9.12, 3.94], [7.15, 11.62, 9.16], [11.47, 14.22, 11.45], [1.77, 4.5, 2.58], [4.09, 2.37, 7.83], [0.88, 0.83, 1.6], [2.56, 5.78, 8.41], [7.83, 3.18, 6.53]], "Te": [[4.08, 11.1, 8.27], [9.56, 10.51, 0.9], [7.95, 1.64, 3.77], [13.82, 2.36, 13.4], [1.01, 0.35, 9.08], [2.88, 0.06, 2.92], [13.73, 13.49, 5.37], [10.65, 12.57, 2.44], [3.27, 7.82, 10.22], [2.98, 3.39, 11.2]]}}, "density": {"method": "The volume that VASP's r²SCAN+rVV10 gave after the learned potential's quench.", "known_error": "It was about 4% under the measured density in 32 chalcogenide glasses and films.", "g_per_cm3": 4.86}, "thermal_conductivity": {"method": "Calculated by the harmonic theory of Allen and Feldman, in r²SCAN+rVV10 without spin, by our plane-wave PAW DFT code. That relaxed the cell's atoms again at its volume, to 0.003 eV/Å, and found its force constants by perturbation theory, at 300 eV and Γ. They were interpolated to 4×4×4 wavevectors. The long-ranged forces of the Born charges are left out in this cell, where the filled and empty levels at that k-point, which may be a defect's, lie within 0.5 eV, and the levels there are smeared by 0.05 eV. A mode's diffusivity sums its couplings to the others by the heat flux, and we gave that sum's delta function a Gaussian's standard deviation of 0.33 meV, which is four spacings of the lower half of the modes. The modes have Bose–Einstein statistics, and the structure is frozen at every temperature. Anharmonicity, the long free paths of sound waves, any electrons' heat and a film's interfaces are left out.", "known_error": "It usually reads low, and it failed its check on changes. For about 35 chalcogenide glasses and films at room temperature, it gave a median of about 0.75 of the measured value, and 0.6 to 1.15 for eight in ten. Most bulk selenides read about 0.7, as did Ge₂Sb₂Te₅, the best-measured film, while one laboratory's films and two Te-rich glasses mostly read high. It followed the changes among bulk Ge–Ga–Se glasses, but among like tellurides it did worse than assuming none. Other temperatures are unchecked, and many such glasses soften or crystallise below 600 K.", "at_300_k_w_per_m_k": 0.136, "along_x_y_and_z_at_300_k_w_per_m_k": [0.12, 0.137, 0.152], "by_temperature_w_per_m_k": {"100 K": 0.127, "150 K": 0.132, "200 K": 0.135, "250 K": 0.136, "300 K": 0.136, "400 K": 0.137, "500 K": 0.137, "600 K": 0.138}}, "run_times": ["r²SCAN+rVV10 relaxation, perturbation theory and Allen–Feldman sums in our DFT code (97 atoms): 1,037 s on 16 vCPUs (AMD EPYC)."]}